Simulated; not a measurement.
{"formula": "Ca5GaAl4Si5", "space_group": "P-6m2", "property": "orbital make-up of the electronic states", "method": {"name": "r²SCAN, with Löwdin's projections of the states", "program": "our DFT code", "known_error": "In our tests on 61 crystals, our DFT code and VASP agreed within 0.05 eV on a centre and 1 point on a share nine times in ten, but another choice of orbitals often changes a share by 10 to 60% of itself, and typically moves a centre by 0.1 eV, or by 0.3 for an early metal's d and 0.7 for a metal's p."}, "notes": ["Our DFT code projects the states on free atoms' orbitals, made orthogonal by Löwdin's method, and our own script averages over energy, so counts and shares are approximate.", "A shell's centre is the mean energy of the middle 80% of its filled states, over all its element's atoms, and its marks are the means around their 10% and 90% points. Its count includes its share of the bonds, so a formally empty shell has one too.", "Energies are from the Fermi level, and states are counted down to −17 eV. A shell may have gaps between its marks, so its centre is a mean and needn't be a level. Weight in a distant band can pull a mark far out, and the centre too.", "Densities of states are of both spins, and are converged to about 5%, except beside narrow peaks and in dips. Those at the Fermi level are averaged over about 0.1 eV, so beside a steep edge they take in its tail.", "The rest of the states lies in shells that aren't named, such as most elements' outer s, or in no orbital, as between the atoms. Most metals' empty p shells aren't projected on, so their neighbours' counts and shares take in part of that weight.", "The empty d shell of Ca is projected on for the shares, and not for the counts.", "The d shell of Ca is wide enough to take in part of the neighbours' states, so its weight at the Fermi level can be too high."], "structure": {"cell": {"a": 4.176, "c": 21.936}, "sites": [["Ca", "1a", 0, 0, 0], ["Ca", "2g", 0, 0, 0.1995], ["Ca", "2g", 0, 0, 0.4016], ["Ga", "1d", "1/3", "2/3", 0.5], ["Al", "2h", "1/3", "2/3", 0.3051], ["Al", "2i", "2/3", "1/3", 0.0907], ["Si", "1f", "2/3", "1/3", 0.5], ["Si", "2h", "1/3", "2/3", 0.1064], ["Si", "2i", "2/3", "1/3", 0.2963]], "relaxed_in": "r²SCAN", "starting_structure": "a calculated one, made by putting other elements into a structure from the Materials Project or the Crystallography Open Database and relaxing it with the learned potential PET-OMat"}, "values": {"filled_shells": {"Ga 4s": {"electrons_per_atom": 1.1, "centre_eV": -7.9, "lower_mark_eV": -10.6, "upper_mark_eV": -3.9}, "Ga 4p": {"electrons_per_atom": 2.7, "centre_eV": -3.67, "lower_mark_eV": -8.7, "upper_mark_eV": -1.0}, "Al 3p": {"electrons_per_atom": 2.5, "centre_eV": -3.53, "lower_mark_eV": -8.9, "upper_mark_eV": -0.7}, "Si 3p": {"electrons_per_atom": 3.5, "centre_eV": -3.18, "lower_mark_eV": -6.2, "upper_mark_eV": -1.4}}, "states_at_the_fermi_level_per_eV_per_atom": 0.38, "mean_states_per_eV_per_atom_in_ranges_from_the_fermi_level": {"−1.5 to 0 eV": 0.24, "−0.3 to 0 eV": 0.31, "0 to 0.3 eV": 0.37, "0 to 1.5 eV": 0.4}, "shares_at_the_fermi_level_percent": {"Ca 3d": 47, "Al 3p": 20, "Si 3p": 14, "Ga 4p": 5, "Ga 4s": 1, "the rest": 13}, "states_at_the_fermi_level_per_eV_per_atom_of_its_element": {"Ca 3d": 0.54, "Ga 4s": 0.036, "Ga 4p": 0.27, "Al 3p": 0.29, "Si 3p": 0.17}}, "ground_state": {"method": "r²SCAN", "program": "our DFT code", "energy_above_hull_meV_per_atom": 10, "magnetic_order": "none"}, "notes_on_the_results": {"notes": ["Within 1.5 eV of the Fermi level the density of states, per eV and atom and averaged over about 0.1 eV, is highest (0.59) at the upper end of that range. Within 1.5 eV of the Fermi level it is lowest (0.13) at −0.85 eV."]}, "run_times": {"this_property": ["Our DFT code, r²SCAN single point with density of states, 2 runs (15 atoms, 300 k-points, 972-point k-mesh for the density of states): 27 to 31 s each on 16 vCPUs (AMD EPYC).", "Of these, the runs added for the analysis of the shells (methods run: r²SCAN) used 7.2 vCPU-minutes.", "Of these, the runs added for the analysis of the Fermi level (methods run: r²SCAN) used 8.3 vCPU-minutes.", "A calculation may also rest on runs that weren't added for it."]}}